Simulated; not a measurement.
{"formula": "WSCl4", "space_group": "P-1", "property": "band gap", "method": {"name": "HSE06, without phonons or spin–orbit coupling, but for the values that name the coupling", "program": "dft", "known_error": ""}, "notes": ["Coordinates of k are in the reciprocal axes of the conventional cell."], "values": {"band_gap_eV": 2.76, "gap_type": "direct", "valence_top_at": "zone-boundary point k = (0.5, 0, 0)", "conduction_bottom_at": "zone-boundary point k = (0.5, 0, 0)", "least_direct_gap_eV": 2.76, "band_gap_with_spin_orbit_eV": 2.73}, "structure": {"cell": {"a": 6.046, "b": 6.883, "c": 8.181, "alpha": 75.89, "beta": 68.71, "gamma": 86.11}, "sites": [["W", "2i", 0.1393, 0.2599, 0.2819], ["S", "2i", 0.3118, 0.5376, 0.203], ["Cl", "2i", 0.0792, 0.2338, 0.0277], ["Cl", "2i", 0.1208, 0.1565, 0.5819], ["Cl", "2i", 0.2511, 0.655, 0.6042], ["Cl", "2i", 0.4514, 0.0488, 0.2136]], "relaxed_in": "r²SCAN+U+rVV10 (U = 3 eV on W)", "starting_structure": "a calculated one from the Materials Project"}, "ground_state": {"method": "r²SCAN+U+rVV10", "program": "dft", "energy_above_hull_meV_per_atom": 42, "band_gap_eV": 2.3, "band_gap_with_spin_orbit_eV": 2.24, "magnetic_order": "none"}, "notes_on_the_results": {"notes": ["The gap with spin–orbit coupling is HSE06's, less the 0.03 eV that the coupling takes from the gap in r²SCAN on this structure."]}, "run_times": {"this_property": ["HSE06 single point with band energies (12 atoms, 36 k-points, bands at 8 k-points): 13 s on 16 vCPUs (AMD EPYC).", "r²SCAN single point (12 atoms, 36 k-points): 11 s on 4 vCPUs (Intel Xeon).", "r²SCAN single point (12 atoms, 144 k-points): 11 s on 16 vCPUs (Intel Xeon).", "r²SCAN single point with band energies (12 atoms, 36 k-points, bands at 141 k-points): 16 s on 16 vCPUs (Intel Xeon).", "r²SCAN single point with band energies (12 atoms, 36 k-points, bands at 23 k-points): 22 s on 4 vCPUs (Intel Xeon).", "r²SCAN+SOC single point with band energies (12 atoms, 36 k-points, with a search for the band edges over many further k-points): 16 s on 16 vCPUs (Intel Xeon).", "Together these used 17 vCPU-minutes.", "Of these, the runs added for a hybrid functional (methods run: HSE06) used 3.5 vCPU-minutes.", "Of these, the runs added for a study of the band edges with spin–orbit coupling (methods run: r²SCAN, r²SCAN+SOC) used 14 vCPU-minutes.", "A calculation may also rest on runs that weren't added for it."]}}